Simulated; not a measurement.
{"formula": "CsNaBr2", "space_group": "P4/nmm", "property": "Bader charges", "method": {"name": "r²SCAN+rVV10, with Bader's analysis of the density", "program": "our DFT code", "known_error": "In our tests on over 100 crystals, our DFT code's and VASP's mean charges of an element differed by 0.01 e in the median, and by about 0.3 e at most, in perchlorates, where our DFT code's match a calculation with all the electrons."}, "notes": ["A Bader charge is not an oxidation state: in a salt it's usually smaller, and in an alloy it also counts how the atoms share the space.", "Our own script averages the atoms' charges, and gives any maximum of the density on a bond between two like atoms of a non-metal or metalloid to those atoms.", "The remaining notes are on the crystal's structure and ground state.", "The gap of a halide in r²SCAN+rVV10 is typically 25 to 35% too narrow, by our tests."], "structure": {"origin_choice": 2, "cell": {"a": 5.36, "c": 10.301}, "sites": [["Cs", "2c", 0.25, 0.25, 0.3033], ["Na", "2c", 0.25, 0.25, 0.9112], ["Br", "2a", 0.75, 0.25, 0], ["Br", "2c", 0.25, 0.25, 0.6454]], "relaxed_in": "r²SCAN+rVV10", "starting_structure": "a calculated one from the Alexandria database"}, "values": {"mean_charges_e": {"Cs": 0.85, "Na": 0.86, "Br": -0.86}, "mean_basin_volumes_Å3": {"Cs": 42.2, "Na": 9.3, "Br": 46.5}}, "ground_state": {"method": "r²SCAN+rVV10", "program": "our DFT code", "energy_above_hull_meV_per_atom": 55, "magnetic_order": "none"}, "notes_on_the_results": {"notes": ["The basins leave out 2% of the cell, where the density is under 0.001 electrons per bohr³."]}, "run_times": {"this_property": ["Our DFT code, r²SCAN+rVV10 single point with Bader charges (8 atoms, 128 k-points): 29 s on 4 vCPUs (Intel Xeon)."]}}